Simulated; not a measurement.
{"material": "amorphous Sb₅₇Ge₈S₃₅", "family": "selector and phase-change alloys", "design": {"base": "Sb", "second": "Ge", "second_percent": 8, "third": "S", "third_percent": 35, "fourth": null, "fourth_percent": 0}, "nominal_atomic_percent": {"Ge": 8.0, "S": 35.0, "Sb": 57.0}, "method": "One cell of this glass, which learned potentials quenched from the melt and DFT then relaxed. One cell's values scatter about the glass's. The melts were cooled under a load, which was chosen to bring six trial glasses near their measured densities. So fast a quench leaves more disorder than a real glass has, and the composition may really crystallise or unmix. VASP then calculated the cells in r²SCAN+rVV10 at one k-point, without spin. A cell counts as relaxed if no force is over 0.15 eV/Å. A learned potential proposes how the ions follow a strain or a field, and directions in which it slides are pinned. That can leave one cell's modulus a fifth too high. The moduli are Voigt's averages, an upper bound. Neighbours are counted within 0.4 Å of the sum of their covalent radii but not across four-membered rings, and their means are over the atoms. The mean bond length averages each kind of bond's median. The formation energy is from the elements' crystals and molecules, whose runs had their own cutoff and k-meshes, with no correction. The electrons' responses are plain r²SCAN's. The spectrum is of independent electrons on a finer mesh, with the empty bands raised by HSE06's shift. Tauc's line is fitted where α is 100,000 to 400,000 per cm. The index is at 1550 nm, from that spectrum alone. The index leaves out the defects' absorption, below the Tauc gap or under 0.25 eV in r²SCAN. A nearly gapless cell's index can be a fifth from the others'.", "check_against_measurements": {"summary": "Against measurements on chalcogenide films and glasses, this method's mean error, and its root-mean-square error in a change, were: density 3% low and 4% (32 cases, and 1 with no value); Young's modulus 14% low and 20% (32 cases); index 7% high and 11% (18 cases); dielectric constant κ 4% high and 24% (8 cases, and 2 with no value); Tauc gap 22% low and 29% (27 cases). Over amorphous materials of all sorts, they were 1% high and 2% for 50 bond lengths, and 1% high and 13% for 53 coordination numbers. Between like materials the Tauc gap did no better than predicting no change. There were too few cases to judge dielectric constant κ. No formation energy or thermal conductivity was compared.", "properties": {"density": {"bar": "met", "least_change_taken_as_resolved": "10%"}, "Young's modulus": {"bar": "missed, with an error in a change of 20%, against a bar of 13% and 44% for predicting no change", "least_change_taken_as_resolved": "22%"}, "refractive index": {"bar": "missed, with an error in a change of 11%, against a bar of 3.5% and 22% for predicting no change", "least_change_taken_as_resolved": "13%"}, "mean bond length": {"bar": "missed, with an error in a change of 2.7% among films, against a bar of 2% and 22% for predicting no change", "least_change_taken_as_resolved": "4%"}, "mean coordination number": {"bar": "missed, with an error in a change of 13% (15% among films), against a bar of 10% and 69% for predicting no change", "least_change_taken_as_resolved": "17%"}}, "failed": {"Tauc gap, between like materials": "an error in a change of 29%, against a bar of 9% and 24% for predicting no change"}}, "atoms_in_the_cell": {"Ge": 8, "S": 34, "Sb": 56}, "density_g_per_cm3": 5.035, "youngs_modulus_gpa": 29.746, "mean_coordination": 2.878, "mean_bond_length_angstrom": 2.666, "formation_energy_ev_per_atom": -0.048, "refractive_index": 4.533, "bulk_modulus_gpa": 23.108, "shear_modulus_gpa": 11.57, "hse06_gap_between_levels_at_gamma_ev": 0.609, "failures": ["It gave no response to a field. Its gap in r²SCAN is under 0.25 eV, which is too narrow for a finite field."], "structure_from_the_learned_potential": {"cubic_cell_side_angstrom": 13.973, "positions_angstrom": {"Ge": [[13.289, 2.601, 13.473], [4.169, 3.798, 1.528], [3.267, 13.604, 5.021], [5.038, 3.3, 5.959], [8.344, 5.286, 9.919], [10.043, 1.233, 5.303], [4.16, 1.814, 4.004], [3.064, 12.584, 8.711]], "S": [[12.699, 5.001, 6.351], [4.777, 7.858, 11.774], [8.345, 4.123, 0.299], [4.733, 12.258, 3.823], [0.175, 7.242, 10.758], [13.159, 3.727, 1.414], [0.62, 10.161, 1.035], [3.582, 5.747, 0.637], [10.919, 5.199, 3.347], [6.234, 4.708, 9.451], [5.837, 5.513, 5.937], [9.585, 3.735, 10.861], [9.372, 6.199, 8.194], [0.391, 13.672, 2.266], [2.346, 5.095, 5.701], [4.72, 8.851, 2.64], [13.819, 8.248, 4.465], [4.711, 2.312, 13.95], [9.347, 7.533, 0.78], [2.547, 2.958, 2.839], [4.517, 9.536, 6.753], [11.711, 1.281, 3.719], [11.406, 1.442, 13.61], [2.11, 10.547, 11.716], [9.441, 11.953, 3.899], [7.022, 2.161, 6.287], [8.636, 13.304, 0.853], [4.412, 13.375, 7.048], [8.171, 6.691, 11.678], [1.307, 1.615, 13.426], [11.121, 10.898, 0.107], [13.192, 3.968, 11.716], [2.826, 4.878, 11.219], [5.916, 4.056, 2.871]], "Sb": [[12.155, 8.963, 13.039], [11.035, 13.569, 7.068], [3.566, 2.609, 8.141], [3.53, 9.946, 9.142], [11.44, 1.405, 9.259], [0.647, 13.158, 7.778], [9.118, 3.489, 6.359], [4.96, 0.435, 1.695], [0.823, 5.734, 12.515], [6.691, 12.996, 13.333], [6.121, 11.196, 5.671], [12.797, 11.788, 5.305], [0.271, 4.3, 4.507], [1.346, 8.295, 8.027], [2.073, 9.198, 5.446], [12.496, 12.564, 12.618], [1.222, 1.815, 6.613], [7.774, 1.322, 12.041], [4.502, 10.528, 0.782], [7.906, 13.811, 4.623], [6.46, 11.005, 9.793], [10.854, 2.84, 1.765], [11.766, 6.626, 9.524], [6.416, 8.793, 13.483], [13.776, 0.062, 10.301], [3.959, 13.615, 11.036], [13.7, 3.798, 8.242], [1.381, 11.887, 3.956], [7.273, 5.901, 1.675], [11.789, 12.816, 2.817], [13.567, 10.433, 11.001], [8.079, 10.769, 12.099], [11.396, 9.305, 3.345], [2.314, 8.969, 13.616], [9.701, 13.51, 10.786], [7.917, 13.176, 8.546], [0.761, 6.712, 2.798], [1.963, 1.81, 10.985], [1.076, 12.485, 0.192], [9.894, 5.387, 12.837], [6.034, 1.163, 9.718], [7.691, 1.226, 2.103], [11.177, 10.884, 8.937], [3.345, 6.961, 4.134], [2.35, 5.273, 8.259], [10.228, 8.859, 10.769], [8.671, 5.692, 4.335], [11.612, 6.963, 1.604], [4.897, 5.496, 12.462], [12.489, 8.694, 7.581], [8.728, 10.028, 2.175], [9.001, 10.103, 6.854], [6.841, 8.848, 4.04], [7.729, 8.545, 8.845], [5.383, 6.64, 8.094], [10.361, 7.896, 5.64]]}}, "structure_relaxed_by_dft": {"cubic_cell_side_angstrom": 14.094, "positions_angstrom": {"Ge": [[13.33, 2.744, 13.484], [4.261, 3.83, 1.589], [3.213, 13.56, 4.914], [4.982, 3.367, 5.962], [8.493, 5.267, 10.122], [10.047, 1.196, 5.392], [4.151, 1.732, 4.012], [2.97, 12.743, 8.795]], "S": [[12.861, 4.998, 6.286], [4.846, 7.849, 11.851], [8.359, 4.167, 0.395], [4.745, 12.099, 3.901], [0.255, 7.444, 10.958], [13.208, 3.819, 1.347], [0.555, 10.25, 0.72], [3.801, 5.817, 0.689], [11.096, 5.228, 3.348], [6.373, 4.761, 9.62], [6.074, 5.496, 6.139], [9.692, 3.728, 11.106], [9.55, 6.196, 8.391], [0.335, 13.808, 2.167], [2.411, 5.301, 5.802], [5.041, 8.741, 2.599], [14.06, 8.234, 4.369], [4.7, 2.309, 0.014], [9.532, 7.515, 0.815], [2.582, 2.991, 2.828], [4.402, 9.648, 6.879], [11.779, 1.365, 3.822], [11.368, 1.71, 13.549], [2.702, 10.876, 11.938], [9.572, 12.143, 4.01], [6.9, 2.063, 6.277], [8.597, 13.206, 0.897], [4.261, 13.445, 7.026], [8.303, 6.743, 11.833], [1.18, 1.655, 13.418], [11.23, 10.949, 0.156], [13.325, 4.157, 11.748], [2.918, 4.845, 11.384], [6.006, 4.022, 2.975]], "Sb": [[12.498, 9.152, 13.189], [11.144, 13.579, 7.112], [3.473, 2.543, 8.138], [3.47, 10.108, 9.342], [11.384, 1.383, 9.295], [0.521, 13.268, 7.81], [8.932, 3.454, 6.414], [4.953, 0.424, 1.64], [0.905, 5.807, 12.601], [6.658, 13.016, 13.466], [6.003, 11.311, 5.862], [12.827, 11.792, 5.02], [0.502, 4.446, 4.518], [1.333, 8.375, 8.078], [2.024, 9.377, 5.471], [12.397, 12.749, 12.859], [1.226, 1.725, 6.553], [7.766, 1.269, 12.211], [4.454, 10.433, 0.865], [7.878, 13.903, 4.647], [6.521, 11.011, 9.691], [10.921, 2.9, 1.752], [11.869, 6.796, 9.678], [6.399, 8.83, 13.56], [13.767, 0.044, 10.363], [3.937, 13.895, 11.095], [13.796, 3.707, 8.122], [1.327, 11.829, 3.807], [7.365, 5.884, 1.875], [11.954, 13.189, 2.641], [13.655, 10.889, 11.084], [7.974, 10.826, 12.096], [11.367, 9.395, 3.441], [2.397, 9.048, 13.525], [9.663, 13.649, 10.819], [7.876, 13.351, 8.565], [1.094, 6.846, 2.705], [1.855, 1.868, 10.96], [0.998, 12.681, 0.014], [9.962, 5.456, 13.122], [6.132, 1.259, 9.833], [7.733, 1.118, 2.064], [11.361, 11.088, 9.376], [3.597, 7.348, 4.132], [2.257, 5.179, 8.292], [10.305, 8.96, 11.016], [8.897, 5.714, 4.419], [11.753, 7.078, 1.72], [4.987, 5.475, 12.559], [12.618, 8.928, 7.811], [8.684, 10.294, 2.547], [9.104, 9.862, 6.677], [7.188, 8.984, 4.639], [7.942, 8.528, 8.9], [5.553, 6.676, 8.196], [10.833, 7.804, 5.771]]}}, "run_times": ["melt and quench on a learned NEP in LAMMPS, and an anneal on PET-MAD-S 1.6, 6 runs (98 to 102 atoms): 950 to 1,384 s each on 4 vCPUs (AMD EPYC).", "r²SCAN+rVV10 relaxation in VASP, 6 runs (98 to 102 atoms): 401 to 1,994 s each on 16 vCPUs (AMD EPYC, Intel Xeon).", "r²SCAN response to a field in VASP, with no result, 3 runs: 49 to 10,507 s each on 16 vCPUs (AMD EPYC, Intel Xeon).", "r²SCAN+rVV10 elastic constants in VASP, 6 runs (98 to 102 atoms): 684 to 1,472 s each on 16 vCPUs (AMD EPYC, Intel Xeon).", "HSE06 levels in VASP, 4 runs (98 to 102 atoms): 137 to 268 s each on 16 vCPUs (AMD EPYC, Intel Xeon).", "r²SCAN optical spectrum in VASP, 4 runs (98 to 102 atoms): 442 to 562 s each on 16 vCPUs (AMD EPYC).", "r²SCAN response to a field in VASP (102 atoms): 11,992 s on 16 vCPUs (AMD EPYC)."]}